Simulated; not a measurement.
{"formula": "Sr5Pb3ZnO12", "space_group": "P-62m", "property": "orbital make-up of the electronic states", "method": {"name": "r²SCAN, with Löwdin's projections of the states", "program": "our DFT code", "known_error": "In our tests on 61 crystals, our DFT code and VASP agreed within 0.05 eV on a centre and 1 point on a share nine times in ten, but another choice of orbitals often changes a share by 10 to 60% of itself, and typically moves a centre by 0.1 eV, or by 0.3 for an early metal's d and 0.7 for a metal's p."}, "notes": ["Our DFT code projects the states on free atoms' orbitals, made orthogonal by Löwdin's method, and our own script averages over energy, so counts and shares are approximate.", "A shell's centre is the mean energy of the middle 80% of its filled states, over all its element's atoms, and its marks are the means around their 10% and 90% points. Its count includes its share of the bonds, so a formally empty shell has one too.", "What a shell has below the lowest energy that is counted, as in the 2s bands of N, O and F, is left out, so its count can be short.", "In our tests against measurement (in arXiv:1505.05245 and arXiv:2007.11150), r²SCAN put the d states of Zn and Cd 1.6 to 3.2 eV too high.", "Energies are from the valence-band top, and states are counted down to −12 eV, or −17 for Pb 6s and Zn 3d. A shell may have gaps between its marks, so its centre is a mean and needn't be a level. Weight in a distant band can pull a mark far out, and the centre too.", "The shares of the highest filled and the lowest empty state are means over any states that are degenerate with them. Those within 0.3 eV can differ, since a flatter band nearby can outweigh that state.", "The rest of the states lies in shells that aren't named, such as most elements' outer s, or in no orbital, as between the atoms. Most metals' empty p shells aren't projected on, so their neighbours' counts and shares take in part of that weight.", "The empty d shell of Sr is projected on for the shares, and not for the counts.", "The d shell of Sr is wide enough to take in part of the neighbours' states, so its weight in the filled states can be too high.", "These states are calculated without spin–orbit coupling, which would split Pb 6p.", "The remaining notes are on the crystal's structure and ground state.", "The gap of an oxide of Zn, Cd, In or tetravalent Sn in r²SCAN is often half the real one."], "values": {"filled_shells": {"Pb 6s": {"electrons_per_atom": 1.0, "centre_eV": -6.33, "lower_mark_eV": -7.7, "upper_mark_eV": -4.8}, "Pb 6p": {"electrons_per_atom": 0.9, "centre_eV": -2.65, "lower_mark_eV": -3.9, "upper_mark_eV": -1.7}, "Zn 3d": {"electrons_per_atom": 9.9, "centre_eV": -5.21, "lower_mark_eV": -5.8, "upper_mark_eV": -3.1}, "O 2p": {"electrons_per_atom": 5.1, "centre_eV": -1.26, "lower_mark_eV": -3.7, "upper_mark_eV": -0.3}}, "shares_within_0.3_eV_of_the_valence_band_top_percent": {"O 2p": 92, "Zn 3d": 3, "Sr 4d": 2, "the rest": 3}, "shares_within_0.3_eV_of_the_conduction_band_bottom_percent": {"O 2p": 40, "Pb 6s": 19, "Sr 4d": 5, "the rest": 35}, "shares_of_the_highest_filled_state_percent": {"O 2p": 94, "Sr 4d": 1, "Zn 3d": 1, "the rest": 4}, "shares_of_the_lowest_empty_state_percent": {"O 2p": 37, "Pb 6s": 18, "Sr 4d": 5, "the rest": 39}}, "structure": {"cell": {"a": 10.207, "c": 3.534}, "sites": [["Sr", "2c", "1/3", "2/3", 0], ["Sr", "3f", 0.3019, 0, 0], ["Pb", "3g", 0.662, 0, 0.5], ["Zn", "1a", 0, 0, 0], ["O", "3f", 0.5358, 0, 0], ["O", "3f", 0.8183, 0, 0], ["O", "6k", 0.2057, 0.4432, 0.5]], "relaxed_in": "r²SCAN", "starting_structure": "a calculated one from the Alexandria database"}, "ground_state": {"method": "r²SCAN", "program": "our DFT code", "energy_above_hull_meV_per_atom": 6, "magnetic_order": "none"}, "run_times": {"this_property": ["Our DFT code, r²SCAN single point with density of states, 2 runs (21 atoms, 63 k-points, 784-point k-mesh for the density of states): 26 to 69 s each on 16 vCPUs.", "Of these, the runs added for the analysis of the shells (methods run: r²SCAN) used 6.9 vCPU-minutes.", "Of these, the runs added for the analysis of the band edges (methods run: r²SCAN) used 18 vCPU-minutes.", "A calculation may also rest on runs that weren't added for it."]}}